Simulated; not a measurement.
{"formula": "SrIrPdAl2", "space_group": "P4/nmm", "property": "optical response and colour of a metal", "method": {"name": "r²SCAN", "program": "dft", "known_error": "In our tests on 21 metals, its reflectance near 633 nm missed the measured one by 4 percentage points in the median, but by 19 to 28 in copper, TiN and AuAl₂, and in an earlier test by 38 in VN."}, "notes": ["The spectrum is that of independent particles, without local fields or spin–orbit coupling. The free electrons' damping isn't calculated, but taken as 0.1 eV. The transitions between bands are smeared by 0.1 eV, and their lifetimes, which would smooth peaks and dips, are left out.", "A reflectance is a flat surface's at normal incidence, and the colour is that of its mirror reflection in daylight. They and ε are means over polarisations. The film is free-standing and has that mean ε, and the sunlight is AM1.5G. The sphere is far smaller than the wavelength, and a value for a range is a mean over photon energy.", "The lowest plasmon is taken as the first energy at which ε₁ rises through zero with an ε₂ under 2, or under 5 if that zero is sharp. The strongest peak of energy loss can lie far higher. Over 8 eV ε₁ often grazes zero, so the plasmon can be many eV wide, and another zero could have counted. Its energy hasn't been tested against measurement."], "structure": {"origin_choice": 2, "cell": {"a": 4.36, "c": 10.204}, "sites": [["Sr", "2c", 0.25, 0.25, 0.2496], ["Ir", "2c", 0.25, 0.25, 0.6285], ["Pd", "2a", 0.75, 0.25, 0], ["Al", "2b", 0.75, 0.25, 0.5], ["Al", "2c", 0.25, 0.25, 0.8755]], "relaxed_in": "r²SCAN", "starting_structure": "a calculated one from the Open Quantum Materials Database"}, "values": {"unscreened_plasma_energy_of_free_electrons_eV": 4.48, "least_unscreened_plasma_energy_over_polarisations_eV": 3.58, "polarisation_of_plasmon_and_onset": "across c", "lowest_plasmon_eV": 14.14, "interband_onset_eV": null, "reflectance_percent": {"450 nm": 56, "550 nm": 57, "633 nm": 59, "650 nm": 61}, "permittivity_at_633_nm": {"ε1": -6.5, "ε2": 15}, "interband_ε2": {"0.5 eV": 83, "0.75 eV": 44, "1 eV": 34, "1.25 eV": 25, "1.5 eV": 22, "2 eV": 14, "3 eV": 9.3, "5 eV": 3.8}, "plasmonic_quality_−ε1/ε2_at_633_nm": 0.44, "colour_CIELAB": {"L*": 80, "a*": 1, "b*": 2, "C*": 2}, "sunlight_absorbed_by_an_opaque_piece_percent": 35, "daylight_through_a_10_nm_film_percent": 30, "width_of_hyperbolic_range_eV": 0.0, "absorption_of_a_small_sphere_in_water_um2_per_um3": {"400 to 700 nm": 21, "700 to 1350 nm": 5.5}, "mean_interband_ε2_from_800_to_2500_nm": 37}, "ground_state": {"method": "r²SCAN", "program": "dft", "energy_above_hull_meV_per_atom": 40, "magnetic_order": "none"}, "notes_on_the_results": {"notes": ["The free electrons' plasma energy is 4.48 eV (4.9 across c and 3.6 along c). The plasmon is given for light polarised across c, where the crystal conducts best. That polarisation's ε₁ first rises through zero at 5.58 eV, but with an ε₂ of 2.8 that is too damped to count as a plasmon. With such a loss a zero counts only if its width is under a fifth of its energy, and this one's width is 3.05 eV. The lowest zero that is sharp, or has little loss, is the plasmon at 14.14 eV.", "For light polarised across c, the ε₂ of the transitions between bands is already over 1 at 0.3 eV, the lowest energy that is looked at, so no onset is given. A clear window, in which it stays under 1 just above the plasmon, is looked for only where the plasmon lies under 5 eV.", "At 633 nm, depending on the polarisation, it reflects 57% across c and 64% along c, a contrast of 7 points.", "Between 0.5 and 5 eV, a small sphere of it in water absorbs with its most prominent peak at 4.63 eV, where its cross-section for each volume is 101 μm² per μm³ and ε is −2.1 + 3.6i for the polarisation that absorbs most. The sphere's plasmon needs ε₁ near −3.5 and a small ε₂.", "From 5.59 eV to 6.62 eV, ε₁ is negative for one polarisation and positive for another, and that is the widest of several such stretches. But to count as hyperbolic it has to be larger in size than ε₂ in both, and no such range is 0.05 eV wide. Within that stretch it comes nearest at 5.89 eV, where ε is 0.77 + 2.9i across c and −0.87 + 3.2i along c."]}, "run_times": {"this_property": ["r²SCAN single point with independent-particle optics (10 atoms, 294 k-points, 147-point k-mesh for the optics, 143 bands, k·p interpolation between the k-points): 54 s on 4 vCPUs (AMD EPYC)."]}}